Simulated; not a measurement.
{"formula": "MgRu2Al10", "space_group": "Cmcm", "property": "electric field gradients and quadrupole couplings", "method": {"name": "r²SCAN", "program": "dft", "known_error": "In our tests on 74 crystals, 83 quadrupole couplings of various elements lay typically 10% from the measured ones, and within 25% four times in five, though small ones can be far off."}, "notes": ["The gradients are for atoms at rest. Vzz is the tensor's principal value of largest size. A coupling is the size of eQVzz/h, for the isotope's tabulated quadrupole moment Q (Stone, IAEA, INDC(NDS)-0833, 2021). A site's number counts its element's sites in the structure's order."], "caution": "Some of these results are doubtful; see the notes after them.", "values": {"sites": {"Mg": {"Vzz_1e21_V_per_m2": -0.52, "asymmetry": 0.47, "isotope": "25Mg", "quadrupole_coupling_size_MHz": 2.49, "highest_NQR_line_MHz": 0.719}, "Ru": {"Vzz_1e21_V_per_m2": 2.09, "asymmetry": 0.65, "isotope": "101Ru", "quadrupole_coupling_size_MHz": 23.2, "highest_NQR_line_MHz": 6.51}, "Al1": {"Vzz_1e21_V_per_m2": -3.95, "asymmetry": 0.03, "Vzz_axis": "along b (towards a neighbouring Ru)", "isotope": "27Al", "quadrupole_coupling_size_MHz": 14.0, "highest_NQR_line_MHz": 4.2}, "Al2": {"Vzz_1e21_V_per_m2": 2.07, "asymmetry": 0.71, "Vzz_axis": "at 66° to its shortest bond (to Al)", "isotope": "27Al", "quadrupole_coupling_size_MHz": 7.32, "highest_NQR_line_MHz": 2.03}, "Al3": {"Vzz_1e21_V_per_m2": 3.45, "asymmetry": 0.16, "Vzz_axis": "at 54° to its shortest bond (to Al)", "isotope": "27Al", "quadrupole_coupling_size_MHz": 12.2, "highest_NQR_line_MHz": 3.65}, "Al4": {"Vzz_1e21_V_per_m2": -0.53, "asymmetry": 0.34, "Vzz_axis": "along c", "isotope": "27Al", "quadrupole_coupling_size_MHz": 1.88, "highest_NQR_line_MHz": 0.551}, "Al5": {"Vzz_1e21_V_per_m2": 3.67, "asymmetry": 0.53, "Vzz_axis": "at 86° to its shortest bond (to Ru)", "isotope": "27Al", "quadrupole_coupling_size_MHz": 13.0, "highest_NQR_line_MHz": 3.72}}}, "structure": {"cell": {"a": 9.063, "b": 10.144, "c": 8.979}, "sites": [["Mg", "4c", 0, 0.1344, 0.25], ["Ru", "8d", 0.25, 0.25, 0], ["Al", "8e", 0.2295, 0, 0], ["Al", "8f", 0, 0.1465, 0.5974], ["Al", "8f", 0, 0.3737, 0.0398], ["Al", "8g", 0.1516, 0.6295, 0.25], ["Al", "8g", 0.2167, 0.3627, 0.25]], "relaxed_in": "r²SCAN", "starting_structure": "a guess, made by putting other elements into a known structure and scaling its cell"}, "ground_state": {"method": "r²SCAN", "program": "dft", "energy_above_hull_meV_per_atom": 9, "magnetic_order": "none"}, "notes_on_the_results": {"notes": ["By Löwdin's projections, Al1's p orbital along the axis of Vzz holds 0.82 electrons, and the two across it 0.68 each on average; Al3's p orbital along the axis of Vzz holds 0.63 electrons, and the two across it 0.79 each on average; Al5's p orbital along the axis of Vzz holds 0.67 electrons, and the two across it 0.80 each on average. These counts move charge from anions to cations, so they compare only between sites with like neighbours, and to about 0.03 electron. In our tests an imbalance of under 0.2 electron followed the gradient poorly.", "At Mg and Ru, a coarser mesh of k-points may change the gradient by up to a quarter, or by 0.04 × 10²¹ V/m² where it is small."]}, "run_times": {"this_property": ["r²SCAN single point with electric field gradients, 2 runs (26 atoms): 12 s (256 k-points) and 12 s (128 k-points) on 16 vCPUs (AMD EPYC).", "r²SCAN single point (26 atoms, 240 k-points): 18 s on 16 vCPUs (AMD EPYC).", "Together these used 11 vCPU-minutes."]}}